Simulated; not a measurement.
{"formula": "Mo2SeS3", "space_group": "P3m1", "property": "point defect", "of": {"defect": "S vacancy", "site": ["S", "1b", "1/3", "2/3", 0.8773]}, "method": {"name": "r²SCAN+rVV10 supercell at one k-point, searched from several starting structures in PBEsol, corrected for its size, and set against HSE06's band edges", "program": "VASP 6.6.1, with our DFT code for the band edges and the permittivity, and pydefect 0.10.1 for the correction", "known_error": "Seven anion vacancies' levels were 0.6 eV from measured ones on average; formation energies were 0.5 eV off for Schottky and Frenkel pairs, nearly all in halides, and a like calculation of neutral oxygen vacancies was 0.8 eV off."}, "caution": "Some of these results are doubtful; see the notes after them.", "values": {"host_band_gap_eV": 1.17, "stable_charges": [0, -1], "transition_levels": [{"charges": "0/-1", "above_valence_band_eV": 0.82, "below_conduction_band_eV": 0.35}], "formation_energy_with_fermi_level_at_valence_band_top_eV": {"0": 1.8, "-1": 2.62, "-2": 4.18}, "formation_energy_with_fermi_level_in_mid_gap_eV": 1.8, "growth_for_these_energies": {"favours_the_defect": "most", "chemical_potentials_from_elements_at_0_K_eV": {"S": -1.49}, "in_equilibrium_with": ["the phases into which the crystal would decompose, in its place", "elemental Mo", "solid Mo₃Se₄S₂ from our own calculations"]}, "opposite_growth": {"chemical_potentials_from_elements_at_0_K_eV": {"S": -0.35}, "in_equilibrium_with": ["the phases into which the crystal would decompose, in its place", "elemental Se", "solid MoS₂ from the Materials Project"], "adds_to_formation_energy_eV": 1.13}, "unpaired_electrons": {"0": 0, "-1": 1}, "capture_of_a_carrier": {"charge_before": -1, "captures": "hole", "zero_phonon_line_eV": 0.82, "relaxation_energy_eV": 0.08, "mean_phonon_energy_meV": null, "huang_rhys_factor": null, "classical_barrier_to_nonradiative_capture_eV": null, "emission_peak_if_radiative_eV": 0.74, "emission_width_at_300_K_eV": 0.15}}, "structure": {"cell": {"a": 3.205, "c": 12.595}, "sites": [["Mo", "1a", 0, 0, 0], ["Mo", "1b", "1/3", "2/3", 0.4899], ["Se", "1a", 0, 0, 0.6252], ["S", "1a", 0, 0, 0.3682], ["S", "1b", "1/3", "2/3", 0.1228], ["S", "1b", "1/3", "2/3", 0.8773]], "relaxed_in": "r²SCAN+rVV10", "starting_structure": "a calculated one from the Materials Project"}, "ground_state": {"method": "r²SCAN+rVV10", "program": "our DFT code", "energy_above_hull_meV_per_atom": 7, "magnetic_order": "none"}, "notes_on_the_results": {"notes": ["Charges from +2 to −2 were calculated, in a supercell of 54 atoms whose images lie 9.6 Å apart. There, at one mean-value k-point, away from Γ, VASP relaxed eleven defect structures with PBEsol, and then, with r²SCAN+rVV10, the best at each charge that the defect held. A relaxation stops, often at its first step in the second functional, once it is predicted to gain under 4 meV more in the first or 8 meV in the second, and that gain is counted. One that runs out of steps may have up to 50 meV left. The size correction (after Kumagai and Oba) uses a static permittivity of 6.1 to 15.4 by axis. Of three sites it is on the one that is lowest at a charge of +2, by 0.24 and 0.26 eV in PBEsol. Its other charges were started only there, and on another site its levels may differ.", "Aligned by the mean electrostatic potential, HSE06's valence-band top lies 0.26 eV below r²SCAN+rVV10's, and its conduction-band bottom 0.08 eV above r²SCAN+rVV10's, whose gap is 0.83 eV with the supercell's settings. Unless it is said below, a deep level stays put while those edges move, so its depth changes by that edge's shift.", "At a charge of 0, its 3 nearest Mo (at first 2.41 Å away) move by under 0.05 Å on average. At a charge of −1, with one unpaired electron and 84% of the atoms' spin on two Mo, its 3 nearest Mo (at first 2.41 Å away) move by under 0.05 Å on average.", "These energies put the crystal 7 meV per atom above its competing phases of other formulas, which is within the functional's error, so it is taken as level with them, which narrows the chemical potentials' range or fixes them.", "At a charge of −1 the defect can capture a hole from the valence-band top, which frees 0.82 eV. The atoms then move, by 1.2 amu^½ Å in mass-weighted distance, and give 0.08 eV to phonons, so the emission peaks at 0.74 eV. They relax too little within the cell for the phonons' energy to be told from noise, but by a classical estimate the band is 0.15 eV wide at half its height at 300 K. As it came, that energy is 27 meV, for a Huang–Rhys factor of 3.0, which is only for information. The two states' parabolas cross 1.7 eV up, which is the classical barrier to capture without light. Any error in HSE06's gap passes into these energies. With so little relaxation the barrier can't be told from noise either. In our tests in GaN, this method's emission peaks were 0.15 to 0.9 eV too low.", "The remaining notes are on the crystal's structure and ground state.", "An estimate puts this formula's other structure higher. It rests on a stored DFT result in our DFT code's r²SCAN, shifted by a fit to the scale of our DFT code's r²SCAN+rVV10. Only the shift depends on a structure that a learned potential relaxed.", "At its size, the gap in r²SCAN+rVV10 is typically 20 to 40% too narrow, by our tests, and can be under half the real one."]}, "run_times": {"this_property": ["Our DFT code, r²SCAN single point, 2 runs (6 atoms): 5 s (98 k-points) and 9 s (432 k-points) on 4 vCPUs (Intel Xeon).", "Our DFT code, r²SCAN single point with band energies, 3 runs (6 atoms, 225 k-points): from 6 s (bands at 4 k-points) to 17 s (bands at 179 k-points) on 4 vCPUs, summing to 31 s.", "Our DFT code, HSE06 single point with band energies (6 atoms, 225 k-points, bands at 2 k-points): 55 s on 16 vCPUs (AMD EPYC).", "Our DFT code, HSE06 single point (6 atoms, 225 k-points): 40 s on 16 vCPUs (AMD EPYC).", "Our DFT code, r²SCAN DFPT Γ-point phonons, permittivity and Born charges with their ground state (6 atoms, 225 k-points, 225-point k-mesh for the density and further k-points of its own for the field's response): 19 s on 16 vCPUs (AMD EPYC).", "pydefect, finite-size charge corrections, 12 runs: 2 to 3 s each on 4 vCPUs (AMD EPYC), summing to 33 s.", "Its runs, timed or not, include those on the perfect crystal, and any on an element, but not those behind its hull of competing phases."]}}